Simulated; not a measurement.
{"formula": "HoNbO4", "space_group": "C2/c", "property": "Bader charges", "method": {"name": "r²SCAN, with Bader's analysis of the density", "program": "our DFT code", "known_error": "In our tests on ten compounds of lanthanides with 4f in the core, our DFT code's charge on the lanthanide was 0.03 to 0.08 e higher than VASP's, and no other element's differed by more."}, "notes": ["Sites are numbered by element in the order of the structure's list, and are given only where an element's atoms differ by 0.05 e or more.", "A Bader charge is not an oxidation state: in a salt it's usually smaller, and in an alloy it also counts how the atoms share the space.", "Our own script averages the atoms' charges, and gives any maximum of the density on a bond between two like atoms of a non-metal or metalloid to those atoms.", "The remaining notes are on the crystal's structure and ground state.", "Ho is calculated as trivalent, with its 4f electrons held in the core, so their moment and levels are left out. Its PAW file is pslibrary's, regenerated with an added f projector that was set by agreement with VASP.", "The gap in r²SCAN is usually too narrow, but the 4f levels that are left out, above all Pr's and Tb's, can really lie inside a wide gap, and make the real one narrower still."], "structure": {"cell": {"a": 7.057, "b": 10.915, "c": 5.078, "beta": 131.96}, "sites": [["Ho", "4e", 0, 0.1283, 0.25], ["Nb", "4e", 0, 0.6088, 0.25], ["O", "8f", 0.162, 0.2888, 0.662], ["O", "8f", 0.2484, 0.4677, 0.2034]], "relaxed_in": "r²SCAN", "starting_structure": "a calculated one from the Materials Project"}, "values": {"mean_charges_e": {"Ho": 2.27, "Nb": 2.8, "O": -1.27}, "charges_of_unlike_sites_e": {"O1": -1.24, "O2": -1.3}, "mean_basin_volumes_Å3": {"Ho": 12.3, "Nb": 9.5, "O": 12.7}}, "ground_state": {"method": "r²SCAN", "program": "our DFT code", "energy_above_hull_meV_per_atom": 0, "magnetic_order_without_4f_moments": "none"}, "run_times": {"this_property": ["Our DFT code, r²SCAN single point with Bader charges (12 atoms, 288 k-points): 24 s on 4 vCPUs (AMD EPYC)."]}}